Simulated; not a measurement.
{"formula": "Ba3Ti3O8", "space_group": "P-1", "property": "refractive index and optical absorption", "method": {"name": "r²SCAN+U by independent particles, moved to HSE06's gap, without excitons, local fields, phonons or spin–orbit coupling", "program": "dft", "known_error": "We have no test on magnets, and in our tests on 54 other crystals with direct gaps over 1.2 eV, it missed the refractive index measured below the gap by 3% on average."}, "notes": ["Those differ slightly, which adds to the error of any difference between the runs, and can by itself fail a check.", "In a magnet one shift for all transitions is crude, and those within an ion's own shell, which colour many such crystals, are missing.", "HSE06 can hold up moments and open a false gap in a compound that is really a metal, as many with one d electron or a mixed valence are.", "The onsets share the error of HSE06's gap. In our tests on seven magnetic oxides of Ti or V, HSE06's gap was 0.9 to 2.2 eV wider than the measured one.", "The remaining notes are on the crystal's structure and ground state.", "r²SCAN+U can choose the wrong magnetic order, or give one to a crystal that really has none.", "A U can give moments to a compound with one d electron that really has none, as it does the metal SrVO₃, and VO₂, whose ions really pair.", "With a U, an order of the d orbitals can distort a crystal far more than it really does."], "caution": "The crystal's structure or ground state is in some doubt; see the notes after the results.", "structure": {"cell": {"a": 5.642, "b": 5.744, "c": 6.998, "alpha": 87.88, "beta": 89.24, "gamma": 61.1}, "sites": [["Ba", "1a", 0, 0, 0], ["Ba", "2i", 0.3364, 0.3288, 0.6694], ["Ti", "1b", 0, 0, 0.5], ["Ti", "2i", 0.3194, 0.3631, 0.1847], ["O", "1c", 0, 0.5, 0], ["O", "1e", 0.5, 0.5, 0], ["O", "2i", 0.1682, 0.6586, 0.335], ["O", "2i", 0.1685, 0.161, 0.3252], ["O", "2i", 0.3476, 0.8353, 0.6795]], "relaxed_in": "r²SCAN+U (U = 1.4 eV on Ti)", "starting_structure": "a calculated one from the Materials Project"}, "values": {"refractive_index_at_long_wavelengths": 2.58, "electronic_permittivity": 6.67, "refractive_index_at_589_nm": 2.34, "refractive_index_at_589_nm_by_polarisation": {"at 50° from a": 1.92, "at 35° from b": 2.15, "at 33° from c": 3.05}, "birefringence_at_long_wavelengths": 0.391, "birefringence_at_589_nm": 1.13, "abbe_number": null, "onset_of_direct_absorption_at_1_per_μm_eV": 1.29, "onset_above_band_gap_eV": 0.52, "onset_of_direct_absorption_at_10_per_μm_eV": 1.41, "direct_absorption_at_589_nm_per_μm": 17, "efficiency_of_an_ideal_solar_cell_0.5_μm_thick_by_direct_absorption_percent": 16.2}, "ground_state": {"method": "r²SCAN+U", "program": "dft", "energy_above_hull_meV_per_atom": 23, "magnetic_order": "antiferromagnetic"}, "notes_on_the_results": {"notes": ["Every transition is moved up by 0.43 eV, which makes the least direct gap 0.97 eV, as in HSE06. The band gap in HSE06 is 0.77 eV, and without phonons nothing is absorbed between the two.", "The transition across r²SCAN+U's least direct gap is forbidden or nearly so: its Kane energy 2|p|²/m is under 0.01 eV. No transition at that point up to 3.0 eV higher has a mean Kane energy of 1 eV.", "Direct absorption that is under 1 per μm, but can still matter in a thick piece, begins at the least direct gap of 0.97 eV.", "Some polarisation reaches 1 per μm at 1.27 eV, and at 1.43 eV all of them do, a spread of 0.16 eV. The first polarisation lies at 41° from a and the last at 35° from c, 80° apart.", "Up to 8 eV, the mean ε₂, smoothed, has peaks of 5.5 at 1.5 eV, 3.9 at 2.3 eV and 5.6 at 5.3 eV.", "Light of 589 nm lies above the direct gap, so the index there is the real part of a complex one, which we haven't tested and which can change fast with the wavelength. The mean index doesn't rise from 656 nm to 486, where it is 2.55 and 2.11, so it has no Abbe number.", "Sunlight (AM1.5G) offers 56.1 mA/cm² above the band gap of 0.77 eV, of which a film 500 nm thick on a mirror, with no reflection at its front, absorbs 36.5 by direct transitions. With only the radiative loss of a perfect absorber with that gap, a film's efficiency would be 16.2%.", "The remaining notes are on the crystal's structure and ground state.", "The crystal's relaxation began in space group C2/m with 14 atoms in the primitive cell, and didn't keep that symmetry.", "The lowest calculated mixture of competing phases rests on the fitted energy of Ti, with which that metal's compounds are usually off by 0.1 eV for each of its atoms, and seldom by over 0.3. Alloys and other metal-rich compounds of Ti are left out in r²SCAN+U, and one of them might lower the mixture."]}, "run_times": {"this_property": ["HSE06 single point with band energies (28 atoms, 24 k-points, bands at 7 k-points, spin-polarised): 2.2 min on 16 vCPUs (AMD EPYC).", "PBEsol+U single point, 2 runs (28 atoms, 8 k-points, spin-polarised): 12 to 16 s each on 4 vCPUs (AMD EPYC).", "PBEsol+U search for the lowest filling of the orbitals (28 atoms, 8 k-points, spin-polarised, light settings): 3.8 min on 4 vCPUs (AMD EPYC).", "HSE06 single point with band energies (28 atoms, 24 k-points, bands at 7 k-points, spin-polarised): 15 min on 16 vCPUs (AMD EPYC).", "r²SCAN+U single point with independent-particle optics, 2 runs (28 atoms, 240 k-points, spin-polarised): 4.5 min (1 k-point for the optics, 96 empty bands) and 3.1 h (145 empty bands) on 16 vCPUs.", "Together these used 56 vCPU-hours."]}}